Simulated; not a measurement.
{"formula": "Na3Sb", "space_group": "P6_3/mmc", "property": "an insulator's gap by self-consistent GW, the same whatever the starting functional", "method": {"name": "QSGW, starting from the crystal as relaxed in r²SCAN+rVV10", "program": "VASP 6.6.1; our DFT code", "as_run": ["QSGW, by VASP on top of our DFT code's G₀W₀, on the structure that r²SCAN+rVV10 relaxed in our DFT code, without spin–orbit coupling or phonons. Starting from HSE06, the levels and orbitals are iterated in both G and the screening."], "by_quantity": ["band gap, least direct gap: QSGW"], "in_general": "Quasiparticle self-consistent GW iterates the levels and orbitals until they reproduce themselves, so it doesn't depend on the starting functional. Its screening lacks the attraction between electrons and holes and is too weak, so its gaps were 0.55 eV wider than measured ones on average over 154 crystals (Großmann and colleagues, 2025). Spin–orbit coupling and phonons, which both narrow gaps, are left out. Our DFT code calculates the first step and VASP the further cycles. Our own scripts extrapolate the first step in plane waves and k-points, add the cycles' change, corrected for their coarse mesh, and interpolate onto denser bands."}, "notes": ["QSGW, by VASP on top of our DFT code's G₀W₀, on the structure that r²SCAN+rVV10 relaxed in our DFT code, without spin–orbit coupling or phonons. Starting from HSE06, the levels and orbitals are iterated in both G and the screening."], "structure": {"cell": {"a": 5.305, "c": 9.436}, "sites": [["Na", "2b", 0, 0, 0.25], ["Na", "4f", "1/3", "2/3", 0.5832], ["Sb", "2c", "1/3", "2/3", 0.25]], "relaxed_in": "r²SCAN+rVV10", "starting_structure": "a measured one from the Crystallography Open Database"}, "values": {"band_gap_by_QSGW_in_eV": 1.86, "least_direct_gap_by_QSGW_in_eV": 1.86}, "notes_on_the_results": {"notes": ["Band gap by QSGW: 1.86 eV, direct, at Γ.", "Between the two edge states HSE06 gives a gap of 1.04 eV, one step of GW from it gives 1.54 and QSGW gives 1.86.", "Spin–orbit coupling narrows r²SCAN's gap by 0.17 eV, which isn't included."], "on_the_method": {"caveats": ["The numerical error is about ±0.09 eV, its largest part from the first step's extrapolations."], "uncertainty_of_the_calculation": {"band gap": "0.09 eV"}}}, "run_times": {"this_calculation": ["Our DFT code, G₀W₀@HSE06 quasiparticle energies with their ground state (8 atoms, 32 k-points, 564 bands, 100 eV screening cutoff): 83 s on 4 vCPUs (Intel Xeon).", "Our DFT code, G₀W₀@HSE06 quasiparticle energies with their ground state (8 atoms, 75 k-points, 564 bands, 100 eV screening cutoff): 29 s on 16 vCPUs (Intel Xeon).", "Our DFT code, G₀W₀@r²SCAN quasiparticle energies with their ground state, 3 runs (8 atoms, 4 k-points): from 7 s (564 bands, 100 eV screening cutoff) to 22 s (1,155 bands, 165 eV screening cutoff) on 4 vCPUs (Intel Xeon), summing to 38 s.", "Our DFT code, G₀W₀@r²SCAN quasiparticle energies with their ground state (8 atoms, 4 k-points, 2,237 bands, 260 eV screening cutoff): 28 s on 16 vCPUs (AMD EPYC).", "Our DFT code, r²SCAN+rVV10 single point with band energies, 2 runs (8 atoms, 144 k-points): 5 s (bands at 4 k-points) and 6 s (bands at 9 k-points) on 4 vCPUs.", "Our DFT code, r²SCAN single point, 2 runs (8 atoms): 5 s (75 k-points) and 6 s (196 k-points) on 4 vCPUs (Intel Xeon).", "Our DFT code, r²SCAN single point with band energies, 2 runs (8 atoms, 75 k-points): 4 s (bands at 3 k-points) and 7 s (bands at 48 k-points) on 4 vCPUs (Intel Xeon).", "Our DFT code, r²SCAN+SOC single point with band energies (8 atoms, 75 k-points, with a search for the band edges over many further k-points): 6 s on 16 vCPUs (AMD EPYC)."]}}